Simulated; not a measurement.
{"series": "A molecule parts over two of the surface's atoms (the etchant: HF; the proton's relay: HF; the cation's halogens: F; the atoms to which its halves are drawn: a cation and O)", "what_changes": "the surface and its site", "about": "These values are gathered from the members' own records, and the series may have further members that aren't given here. A pair of members is compared in the methods that have both. The methods disagree on it if two put it in opposite orders, each by more than any stated margin, and it's otherwise too close to tell if one is within that margin. Signs are counted likewise. A percentage is null where the mean size is within the margin. Agreement between methods doesn't show that they're right.", "quantities": [{"quantity": "the barrier from the lowest earlier minimum on the surface to the saddle, in eV", "methods_and_checks": ["Plane-wave PAW DFT on slabs in the DFT code, with no zero-point terms. A learned potential proposed the structures, r²SCAN+rVV10 converged them, and any other method is a single point on those. This sort of step hasn't been checked against measurements. Where 17 saddles from the same search were set against experiments, mostly for small molecules on silicon and metals, r²SCAN+rVV10's energy from the gas was off by 0.38 eV on average (70% of their mean size), and too low in 16. RPBE has no dispersion term, so can put a state that dispersion binds, as it does a large adsorbed molecule, far too high. The methods' agreement is therefore also counted without it."], "members": [{"member": "fluorinated anatase TiO₂(001), with 4.7 terminal F per nm²; site 1, Ti and O", "note": "Its own record lists a doubt. Its path starts after some of the surface's atoms have changed their bonds, whose barrier wasn't calculated.", "r²SCAN+rVV10": 0.49, "HSE06-D3(BJ)": 0.48, "rev-vdW-DF2": 0.48, "RPBE": 0.48, "ωB97M-V": 0.43}, {"member": "fluorinated rutile TiO₂(110), with 5.2 terminal F and 5.2 bridging F per nm²; site 1, Ti and O", "note": "Its own record lists a doubt.", "r²SCAN+rVV10": 1.24, "HSE06-D3(BJ)": 1.54, "rev-vdW-DF2": 1.23, "RPBE": 1.44, "ωB97M-V": 1.49}], "agreement": {"margin": 0.03, "all methods but RPBE": {"on_each_member's_sign": {"agree": 2, "disagree": 0}, "on_each_pair's_order": {"agree": 1, "disagree": 0}}, "all methods": {"on_each_member's_sign": {"agree": 2, "disagree": 0}, "on_each_pair's_order": {"agree": 1, "disagree": 0}}, "HSE06-D3(BJ) against r²SCAN+rVV10": {"on_each_member's_sign": {"agree": 2, "disagree": 0}, "on_each_pair's_order": {"agree": 1, "disagree": 0}, "mean_difference": 0.145, "mean_absolute_difference_as_percent_of_the_mean_size": 17.9, "mean_absolute_difference_in_changes_between_members_as_percent_of_their_mean_size": 41.3}, "rev-vdW-DF2 against r²SCAN+rVV10": {"on_each_member's_sign": {"agree": 2, "disagree": 0}, "on_each_pair's_order": {"agree": 1, "disagree": 0}, "mean_difference": -0.01, "mean_absolute_difference_as_percent_of_the_mean_size": 1.2, "mean_absolute_difference_in_changes_between_members_as_percent_of_their_mean_size": 0.0}, "ωB97M-V against r²SCAN+rVV10": {"on_each_member's_sign": {"agree": 2, "disagree": 0}, "on_each_pair's_order": {"agree": 1, "disagree": 0}, "mean_difference": 0.095, "mean_absolute_difference_as_percent_of_the_mean_size": 17.9, "mean_absolute_difference_in_changes_between_members_as_percent_of_their_mean_size": 41.3}, "RPBE against r²SCAN+rVV10": {"on_each_member's_sign": {"agree": 2, "disagree": 0}, "on_each_pair's_order": {"agree": 1, "disagree": 0}, "mean_difference": 0.095, "mean_absolute_difference_as_percent_of_the_mean_size": 12.1, "mean_absolute_difference_in_changes_between_members_as_percent_of_their_mean_size": 28.0}}}, {"quantity": "the largest rise on the whole way from the reactants to the products, any desorption included, in eV", "methods_and_checks": ["Plane-wave PAW DFT on slabs in the DFT code, with no zero-point terms. A learned potential proposed the structures, r²SCAN+rVV10 converged them, and any other method is a single point on those. This sort of step hasn't been checked against measurements. Where 17 saddles from the same search were set against experiments, mostly for small molecules on silicon and metals, r²SCAN+rVV10's energy from the gas was off by 0.38 eV on average (70% of their mean size), and too low in 16. RPBE has no dispersion term, so can put a state that dispersion binds, as it does a large adsorbed molecule, far too high. The methods' agreement is therefore also counted without it."], "members": [{"member": "fluorinated anatase TiO₂(001), with 4.7 terminal F per nm²; site 1, Ti and O", "note": "Its own record lists a doubt. Its path starts after some of the surface's atoms have changed their bonds, whose barrier wasn't calculated. It includes the relay's own desorption.", "r²SCAN+rVV10": 0.73, "HSE06-D3(BJ)": 0.64, "rev-vdW-DF2": 0.55, "RPBE": 0.48, "ωB97M-V": 0.68}, {"member": "fluorinated rutile TiO₂(110), with 5.2 terminal F and 5.2 bridging F per nm²; site 1, Ti and O", "note": "Its own record lists a doubt. It includes the relay's own desorption. In r²SCAN+rVV10 its surface after the step lies 0.55 eV above the lowest product found, so a better way to the gas may need up to that much less.", "r²SCAN+rVV10": 1.36, "HSE06-D3(BJ)": 1.54, "rev-vdW-DF2": 1.28, "RPBE": 1.44, "ωB97M-V": 1.49}], "agreement": {"margin": 0.03, "all methods but RPBE": {"on_each_member's_sign": {"agree": 2, "disagree": 0}, "on_each_pair's_order": {"agree": 1, "disagree": 0}}, "all methods": {"on_each_member's_sign": {"agree": 2, "disagree": 0}, "on_each_pair's_order": {"agree": 1, "disagree": 0}}, "HSE06-D3(BJ) against r²SCAN+rVV10": {"on_each_member's_sign": {"agree": 2, "disagree": 0}, "on_each_pair's_order": {"agree": 1, "disagree": 0}, "mean_difference": 0.045, "mean_absolute_difference_as_percent_of_the_mean_size": 12.9, "mean_absolute_difference_in_changes_between_members_as_percent_of_their_mean_size": 42.9}, "rev-vdW-DF2 against r²SCAN+rVV10": {"on_each_member's_sign": {"agree": 2, "disagree": 0}, "on_each_pair's_order": {"agree": 1, "disagree": 0}, "mean_difference": -0.13, "mean_absolute_difference_as_percent_of_the_mean_size": 12.4, "mean_absolute_difference_in_changes_between_members_as_percent_of_their_mean_size": 15.9}, "ωB97M-V against r²SCAN+rVV10": {"on_each_member's_sign": {"agree": 2, "disagree": 0}, "on_each_pair's_order": {"agree": 1, "disagree": 0}, "mean_difference": 0.04, "mean_absolute_difference_as_percent_of_the_mean_size": 8.6, "mean_absolute_difference_in_changes_between_members_as_percent_of_their_mean_size": 28.6}, "RPBE against r²SCAN+rVV10": {"on_each_member's_sign": {"agree": 2, "disagree": 0}, "on_each_pair's_order": {"agree": 1, "disagree": 0}, "mean_difference": -0.085, "mean_absolute_difference_as_percent_of_the_mean_size": 15.8, "mean_absolute_difference_in_changes_between_members_as_percent_of_their_mean_size": 52.4}}}, {"quantity": "the saddle's energy from the gas, in eV", "methods_and_checks": ["Plane-wave PAW DFT on slabs in the DFT code, with no zero-point terms. A learned potential proposed the structures, r²SCAN+rVV10 converged them, and any other method is a single point on those. This sort of step hasn't been checked against measurements. Where 17 saddles from the same search were set against experiments, mostly for small molecules on silicon and metals, r²SCAN+rVV10's energy from the gas was off by 0.38 eV on average (70% of their mean size), and too low in 16. RPBE has no dispersion term, so can put a state that dispersion binds, as it does a large adsorbed molecule, far too high. The methods' agreement is therefore also counted without it."], "members": [{"member": "fluorinated anatase TiO₂(001), with 4.7 terminal F per nm²; site 1, Ti and O", "note": "Its own record lists a doubt. Its path starts after some of the surface's atoms have changed their bonds, whose barrier wasn't calculated.", "r²SCAN+rVV10": -0.93, "HSE06-D3(BJ)": -0.62, "rev-vdW-DF2": -0.67, "RPBE": 0.13, "ωB97M-V": -0.81}, {"member": "fluorinated rutile TiO₂(110), with 5.2 terminal F and 5.2 bridging F per nm²; site 1, Ti and O", "note": "Its own record lists a doubt.", "r²SCAN+rVV10": 0.5, "HSE06-D3(BJ)": 0.94, "rev-vdW-DF2": 0.67, "RPBE": 1.38, "ωB97M-V": 0.85}], "agreement": {"margin": 0.03, "all methods but RPBE": {"on_each_member's_sign": {"agree": 2, "disagree": 0}, "on_each_pair's_order": {"agree": 1, "disagree": 0}}, "all methods": {"on_each_member's_sign": {"agree": 1, "disagree": 1}, "on_each_pair's_order": {"agree": 1, "disagree": 0}}, "HSE06-D3(BJ) against r²SCAN+rVV10": {"on_each_member's_sign": {"agree": 2, "disagree": 0}, "on_each_pair's_order": {"agree": 1, "disagree": 0}, "mean_difference": 0.375, "mean_absolute_difference_as_percent_of_the_mean_size": 52.4, "mean_absolute_difference_in_changes_between_members_as_percent_of_their_mean_size": 9.1}, "rev-vdW-DF2 against r²SCAN+rVV10": {"on_each_member's_sign": {"agree": 2, "disagree": 0}, "on_each_pair's_order": {"agree": 1, "disagree": 0}, "mean_difference": 0.215, "mean_absolute_difference_as_percent_of_the_mean_size": 30.1, "mean_absolute_difference_in_changes_between_members_as_percent_of_their_mean_size": 6.3}, "ωB97M-V against r²SCAN+rVV10": {"on_each_member's_sign": {"agree": 2, "disagree": 0}, "on_each_pair's_order": {"agree": 1, "disagree": 0}, "mean_difference": 0.235, "mean_absolute_difference_as_percent_of_the_mean_size": 32.9, "mean_absolute_difference_in_changes_between_members_as_percent_of_their_mean_size": 16.1}, "RPBE against r²SCAN+rVV10": {"on_each_member's_sign": {"agree": 1, "disagree": 1}, "on_each_pair's_order": {"agree": 1, "disagree": 0}, "mean_difference": 0.97, "mean_absolute_difference_as_percent_of_the_mean_size": 135.7, "mean_absolute_difference_in_changes_between_members_as_percent_of_their_mean_size": 12.6}}}, {"quantity": "the adsorption energy, in eV", "methods_and_checks": ["Plane-wave PAW DFT on slabs in the DFT code, with no zero-point terms. A learned potential proposed the structures, r²SCAN+rVV10 converged them, and any other method is a single point on those. This sort of step hasn't been checked against measurements. Where 17 saddles from the same search were set against experiments, mostly for small molecules on silicon and metals, r²SCAN+rVV10's energy from the gas was off by 0.38 eV on average (70% of their mean size), and too low in 16. RPBE has no dispersion term, so can put a state that dispersion binds, as it does a large adsorbed molecule, far too high. The methods' agreement is therefore also counted without it."], "members": [{"member": "fluorinated anatase TiO₂(001), with 4.7 terminal F per nm²; site 1, Ti and O", "note": "Its own record lists a doubt. Its path starts after some of the surface's atoms have changed their bonds, whose barrier wasn't calculated.", "HSE06-D3(BJ)": -1.11, "rev-vdW-DF2": -1.15, "RPBE": -0.31, "ωB97M-V": -1.2}, {"member": "fluorinated rutile TiO₂(110), with 5.2 terminal F and 5.2 bridging F per nm²; site 1, Ti and O", "note": "Its own record lists a doubt.", "HSE06-D3(BJ)": -0.6, "rev-vdW-DF2": -0.56, "RPBE": -0.06, "ωB97M-V": -0.64}]}, {"quantity": "the reaction energy, in eV", "methods_and_checks": ["Plane-wave PAW DFT on slabs in the DFT code, with no zero-point terms. A learned potential proposed the structures, r²SCAN+rVV10 converged them, and any other method is a single point on those. This sort of step hasn't been checked against measurements. Where 17 saddles from the same search were set against experiments, mostly for small molecules on silicon and metals, r²SCAN+rVV10's energy from the gas was off by 0.38 eV on average (70% of their mean size), and too low in 16. RPBE has no dispersion term, so can put a state that dispersion binds, as it does a large adsorbed molecule, far too high. The methods' agreement is therefore also counted without it."], "members": [{"member": "fluorinated anatase TiO₂(001), with 4.7 terminal F per nm²; site 1, Ti and O", "note": "Its own record lists a doubt. Its path starts after some of the surface's atoms have changed their bonds, whose barrier wasn't calculated.", "r²SCAN+rVV10": -1.06, "HSE06-D3(BJ)": -0.79, "rev-vdW-DF2": -0.82, "RPBE": -0.31, "ωB97M-V": -1.0}, {"member": "fluorinated rutile TiO₂(110), with 5.2 terminal F and 5.2 bridging F per nm²; site 1, Ti and O", "note": "Its own record lists a doubt. It's to the lowest product found, which is at another bond or site than the path. The path's own is +0.62 eV in r²SCAN+rVV10. The lowest product also has Ti97–F124 and Ti97–F129 formed, and Ti97–O109 and Ti97–O114 parted, which its energy includes. In the lowest product H136 lies 2.8 Å under Ti97, where it may not get directly from the gas.", "r²SCAN+rVV10": 0.07, "HSE06-D3(BJ)": 0.33, "rev-vdW-DF2": 0.07, "RPBE": 0.0, "ωB97M-V": 0.14}], "agreement": {"margin": 0.03, "all methods but RPBE": {"on_each_member's_sign": {"agree": 2, "disagree": 0}, "on_each_pair's_order": {"agree": 1, "disagree": 0}}, "all methods": {"on_each_member's_sign": {"agree": 1, "disagree": 0, "too_close_to_tell": 1}, "on_each_pair's_order": {"agree": 1, "disagree": 0}}, "HSE06-D3(BJ) against r²SCAN+rVV10": {"on_each_member's_sign": {"agree": 2, "disagree": 0}, "on_each_pair's_order": {"agree": 1, "disagree": 0}, "mean_difference": 0.265, "mean_absolute_difference_as_percent_of_the_mean_size": 46.9, "mean_absolute_difference_in_changes_between_members_as_percent_of_their_mean_size": 0.9}, "rev-vdW-DF2 against r²SCAN+rVV10": {"on_each_member's_sign": {"agree": 2, "disagree": 0}, "on_each_pair's_order": {"agree": 1, "disagree": 0}, "mean_difference": 0.12, "mean_absolute_difference_as_percent_of_the_mean_size": 21.2, "mean_absolute_difference_in_changes_between_members_as_percent_of_their_mean_size": 21.2}, "ωB97M-V against r²SCAN+rVV10": {"on_each_member's_sign": {"agree": 2, "disagree": 0}, "on_each_pair's_order": {"agree": 1, "disagree": 0}, "mean_difference": 0.065, "mean_absolute_difference_as_percent_of_the_mean_size": 11.5, "mean_absolute_difference_in_changes_between_members_as_percent_of_their_mean_size": 0.9}, "RPBE against r²SCAN+rVV10": {"on_each_member's_sign": {"agree": 1, "disagree": 0, "too_close_to_tell": 1}, "on_each_pair's_order": {"agree": 1, "disagree": 0}, "mean_difference": 0.34, "mean_absolute_difference_as_percent_of_the_mean_size": 72.6, "mean_absolute_difference_in_changes_between_members_as_percent_of_their_mean_size": 72.6}}}]}